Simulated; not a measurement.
{"formula": "La2Pd4CuGe3", "space_group": "P-4m2", "property": "Bader charges", "method": {"name": "r²SCAN, with Bader's analysis of the density", "program": "our DFT code", "known_error": "In our tests on over 100 crystals, our DFT code's and VASP's mean charges of an element differed by 0.01 e in the median, and by about 0.3 e at most, in perchlorates, where our DFT code's match a calculation with all the electrons."}, "notes": ["Sites are numbered by element in the order of the structure's list, and are given only where an element's atoms differ by 0.05 e or more.", "A Bader charge is not an oxidation state: in a salt it's usually smaller, and in an alloy it also counts how the atoms share the space.", "Our own script averages the atoms' charges, and gives any maximum of the density on a bond between two like atoms of a non-metal or metalloid to those atoms.", "Electrons between the atoms, as in an electride, count as an atom's unless the density has a maximum there."], "values": {"mean_charges_e": {"La": 1.63, "Pd": -0.73, "Cu": -0.04, "Ge": -0.1}, "charges_of_unlike_sites_e": {"Pd1": -0.6, "Pd2": -0.62, "Pd3": -0.84, "Ge1": -0.17, "Ge2": -0.07}, "mean_basin_volumes_Å3": {"La": 21.6, "Pd": 20.2, "Cu": 14.3, "Ge": 17.8}}, "structure": {"cell": {"a": 4.375, "c": 10.015}, "sites": [["La", "2g", 0, 0.5, 0.258], ["Pd", "1a", 0, 0, 0], ["Pd", "1b", 0.5, 0.5, 0], ["Pd", "2g", 0, 0.5, 0.6245], ["Cu", "1c", 0.5, 0.5, 0.5], ["Ge", "1d", 0, 0, 0.5], ["Ge", "2g", 0, 0.5, 0.8712]], "relaxed_in": "r²SCAN", "starting_structure": "a calculated one from the Alexandria database"}, "ground_state": {"method": "r²SCAN", "program": "our DFT code", "energy_above_hull_meV_per_atom": 7, "magnetic_order": "none"}, "run_times": {"this_property": ["Our DFT code, r²SCAN single point with Bader charges (10 atoms, 486 k-points): 42 s on 4 vCPUs (AMD EPYC)."]}}